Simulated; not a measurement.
{"formula": "Tl2CoGeO6", "space_group": "R3", "property": "band gap", "method": {"name": "HSE06, without phonons or spin–orbit coupling, but for the values that name the coupling", "program": "dft", "known_error": "In our tests on 44 magnetic insulators of 3d metals, HSE06 missed the measured gap, mostly an edge of absorption, by 0.7 eV on average, and was usually too wide."}, "notes": ["Whether the gap is direct is judged in the zone of the magnetic cell, which is twice as large as the crystal's primitive cell and folds its bands.", "HSE06 can hold up moments and open a false gap in a compound that is really a metal, as many with one d electron or a mixed valence are.", "That is with the moments along c, and is only an estimate, since a magnet's band edges may be other states in the two methods.", "The remaining notes are on the crystal's structure and ground state.", "r²SCAN+U can choose the wrong magnetic order, or give one to a crystal that really has none."], "values": {"band_gap_eV": 0.97, "gap_type": "indirect, but nearly direct", "least_direct_gap_eV": 0.99, "band_gap_with_spin_orbit_eV": 0.98, "sizes_of_the_largest_moments_within_atomic_spheres_μB": {"Co": 2.62}}, "structure": {"cell": {"a": 5.396, "c": 13.636}, "sites": [["Tl", "3a", 0, 0, 0], ["Tl", "3a", 0, 0, 0.4994], ["Co", "3a", 0, 0, 0.2334], ["Ge", "3a", 0, 0, 0.7291], ["O", "9b", 0.0113, 0.4011, 0.4689], ["O", "9b", 0.0755, 0.7107, 0.308]], "relaxed_in": "r²SCAN+U (U = 2.3 eV on Co)", "starting_structure": "a calculated one from the Alexandria database"}, "ground_state": {"method": "r²SCAN+U", "program": "dft", "energy_above_hull_meV_per_atom": 47, "band_gap_eV": 0.32, "band_gap_with_spin_orbit_eV": 0.33, "magnetic_order": "antiferromagnetic"}, "notes_on_the_results": {"notes": ["The gap with spin–orbit coupling is HSE06's, plus the 0.01 eV that the coupling adds to the gap in r²SCAN+U on this structure.", "The coupling changes the ground state's gap by at most a third, and on average narrows its direct gaps by under a third of the least one, so the bands are taken not to be inverted by it."]}, "run_times": {"this_property": ["HSE06 single point, 2 runs (20 atoms, 32 k-points, spin-polarised): 1.8 to 1.9 min each on 16 vCPUs (Intel Xeon).", "PBEsol+U single point, 2 runs (20 atoms, 12 k-points, spin-polarised): 19 to 20 s each on 4 vCPUs (Intel Xeon).", "PBEsol+U search for the lowest filling of the orbitals (20 atoms, 12 k-points, spin-polarised, light settings): 90 s on 4 vCPUs (Intel Xeon).", "Together these used 68 vCPU-minutes."]}}